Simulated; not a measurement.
{"formula": "LaAu4InAl2", "space_group": "R-3m", "property": "orbital make-up of the electronic states", "method": {"name": "r²SCAN, with Löwdin's projections of the states", "program": "our DFT code", "known_error": "In our tests on 61 crystals, our DFT code and VASP agreed within 0.05 eV on a centre and 1 point on a share nine times in ten, but another choice of orbitals often changes a share by 10 to 60% of itself, and typically moves a centre by 0.1 eV, or by 0.3 for an early metal's d and 0.7 for a metal's p."}, "notes": ["Our DFT code projects the states on free atoms' orbitals, made orthogonal by Löwdin's method, and our own script averages over energy, so counts and shares are approximate.", "A shell's centre is the mean energy of the middle 80% of its filled states, over all its element's atoms, and its marks are the means around their 10% and 90% points. Its count includes its share of the bonds, so a formally empty shell has one too.", "Energies are from the Fermi level, and states are counted down to −12 eV, or −17 for La 5d, In 5s, In 5p and Al 3p. A shell may have gaps between its marks, so its centre is a mean and needn't be a level. Weight in a distant band can pull a mark far out, and the centre too.", "Densities of states are of both spins, and are converged to about 5%, except beside narrow peaks and in dips. Those at the Fermi level are averaged over about 0.1 eV, so beside a steep edge they take in its tail.", "The rest of the states lies in shells that aren't named, such as most elements' outer s, or in no orbital, as between the atoms. Most metals' empty p shells aren't projected on, so their neighbours' counts and shares take in part of that weight.", "The d shell of La is wide enough to take in part of the neighbours' states, so its weight in the filled states and at the Fermi level can be too high.", "The f shell of La is empty in the free atom, so its count is mixed in from other states, and its weight in the filled states and at the Fermi level depends much on the projection.", "These states are calculated without spin–orbit coupling, which would split Au 5d and In 5p."], "values": {"filled_shells": {"La 5d": {"electrons_per_atom": 2.1, "centre_eV": -2.51, "lower_mark_eV": -6.3, "upper_mark_eV": -0.4}, "La 4f": {"electrons_per_atom": 0.2, "centre_eV": -2.09, "lower_mark_eV": -5.6, "upper_mark_eV": -0.2}, "Au 5d": {"electrons_per_atom": 9.6, "centre_eV": -5.21, "lower_mark_eV": -6.6, "upper_mark_eV": -3.9}, "In 5s": {"electrons_per_atom": 1.3, "centre_eV": -5.49, "lower_mark_eV": -8.9, "upper_mark_eV": -1.3}, "In 5p": {"electrons_per_atom": 2.2, "centre_eV": -3.56, "lower_mark_eV": -8.0, "upper_mark_eV": -0.5}, "Al 3p": {"electrons_per_atom": 2.3, "centre_eV": -3.83, "lower_mark_eV": -7.5, "upper_mark_eV": -0.5}}, "states_at_the_fermi_level_per_eV_per_atom": 0.31, "mean_states_per_eV_per_atom_in_ranges_from_the_fermi_level": {"−1.5 to 0 eV": 0.4, "−0.3 to 0 eV": 0.35, "0 to 0.3 eV": 0.31, "0 to 1.5 eV": 0.37}, "shares_at_the_fermi_level_percent": {"Al 3p": 29, "La 5d": 21, "In 5p": 13, "Au 5d": 10, "La 4f": 3, "In 5s": 2, "the rest": 20}, "states_at_the_fermi_level_per_eV_per_atom_of_its_element": {"La 5d": 0.52, "La 4f": 0.08, "Au 5d": 0.063, "In 5s": 0.057, "In 5p": 0.33, "Al 3p": 0.36}}, "structure": {"cell": {"a": 4.373, "c": 30.158}, "sites": [["La", "3a", 0, 0, 0], ["Au", "6c", 0, 0, 0.1178], ["Au", "6c", 0, 0, 0.3974], ["In", "3b", 0, 0, 0.5], ["Al", "6c", 0, 0, 0.2456]], "relaxed_in": "r²SCAN", "starting_structure": "a calculated one from the Alexandria database"}, "ground_state": {"method": "r²SCAN", "program": "our DFT code", "energy_above_hull_meV_per_atom": 94, "magnetic_order": "none"}, "notes_on_the_results": {"notes": ["Within 1.5 eV of the Fermi level the density of states, per eV and atom and averaged over about 0.1 eV, is highest (0.79) at the upper end of that range. Within 1.5 eV of the Fermi level it is lowest (0.29) at +0.30 eV."]}, "run_times": {"this_property": ["Our DFT code, r²SCAN single point with density of states (8 atoms, 10×10×10 k-mesh, 18×18×18 k-mesh for the density of states): 99 s on 16 vCPUs (Intel Xeon)."]}}